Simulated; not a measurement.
{"formula": "MgZn2Rh3O8", "space_group": "R-3m", "property": "orbital make-up of the electronic states", "method": {"name": "r²SCAN, with Löwdin's projections of the states", "program": "our DFT code", "known_error": "In our tests on 61 crystals, our DFT code and VASP agreed within 0.05 eV on a centre and 1 point on a share nine times in ten, but another choice of orbitals often changes a share by 10 to 60% of itself, and typically moves a centre by 0.1 eV, or by 0.3 for an early metal's d and 0.7 for a metal's p."}, "notes": ["Our DFT code projects the states on free atoms' orbitals, made orthogonal by Löwdin's method, and our own script averages over energy, so counts and shares are approximate.", "A shell's centre is the mean energy of the middle 80% of its filled states, over all its element's atoms, and its marks are the means around their 10% and 90% points. Its count includes its share of the bonds, so a formally empty shell has one too.", "What a shell has below the lowest energy that is counted, as in the 2s bands of N, O and F, is left out, so its count can be short.", "In our tests against measurement (in arXiv:1505.05245 and arXiv:2007.11150), r²SCAN put the d states of Zn and Cd 1.6 to 3.2 eV too high.", "Energies are from the Fermi level, and states are counted down to −12 eV, or −17 for Zn 3d. A shell may have gaps between its marks, so its centre is a mean and needn't be a level. Weight in a distant band can pull a mark far out, and the centre too.", "Densities of states are of both spins, and are converged to about 5%, except beside narrow peaks and in dips. Those at the Fermi level are averaged over about 0.1 eV, so beside a steep edge they take in its tail.", "The rest of the states lies in shells that aren't named, such as most elements' outer s, or in no orbital, as between the atoms. Most metals' empty p shells aren't projected on, so their neighbours' counts and shares take in part of that weight.", "The remaining notes are on the crystal's structure and ground state.", "Without a U, r²SCAN can turn an insulating oxide or halide with moments into a metal.", "r²SCAN can give a metal moments that are too large, or that the real one lacks, and can choose the wrong order."], "caution": "The crystal's structure or ground state is in some doubt; see the notes after the results.", "values": {"filled_shells": {"Zn 3d": {"electrons_per_atom": 9.9, "centre_eV": -5.77, "lower_mark_eV": -6.8, "upper_mark_eV": -3.7}, "Rh 4d": {"electrons_per_atom": 7.2, "centre_eV": -2.62, "lower_mark_eV": -6.6, "upper_mark_eV": -0.4}, "O 2p": {"electrons_per_atom": 5.1, "centre_eV": -4.43, "lower_mark_eV": -6.9, "upper_mark_eV": -1.5}}, "states_at_the_fermi_level_per_eV_per_atom": 0.13, "mean_states_per_eV_per_atom_in_ranges_from_the_fermi_level": {"−1.5 to 0 eV": 0.79, "−0.3 to 0 eV": 0.25, "0 to 0.3 eV": 0.24, "0 to 1.5 eV": 0.047}, "shares_at_the_fermi_level_percent": {"Rh 4d": 62, "O 2p": 33, "Zn 3d": 1, "the rest": 4}, "states_at_the_fermi_level_per_eV_per_atom_of_its_element": {"Zn 3d": 0.009, "Rh 4d": 0.37, "O 2p": 0.075}}, "structure": {"cell": {"a": 6.06, "c": 14.317}, "sites": [["Mg", "3a", 0, 0, 0], ["Zn", "6c", 0, 0, 0.3827], ["Rh", "9d", 0.5, 0, 0.5], ["O", "6c", 0, 0, 0.2412], ["O", "18h", 0.1544, 0.8456, 0.0889]], "relaxed_in": "r²SCAN", "starting_structure": "a guess, made by putting other elements into another crystal's structure, and relaxing or resizing it with learned potentials"}, "ground_state": {"method": "r²SCAN", "program": "our DFT code", "energy_above_hull_meV_per_atom": 0, "magnetic_order": "antiferromagnetic", "kind_of_order_is_decided_in_this_method": false}, "notes_on_the_results": {"notes": ["Within 1.5 eV of the Fermi level the density of states, per eV and atom and averaged over about 0.1 eV, is highest (1.48) at −0.60 eV. It stays above half of that from −1.03 to −0.33 eV. Unaveraged, it is under 0.002, as in a gap or a very light band, from about +0.27 to +1.52 eV.", "The remaining notes are on the crystal's structure and ground state.", "The magnetic order is undecided, since the lowest states are too close to rank with confidence.", "The ground state's Fermi level lies about 0.2 eV below a gap of about 1.3 eV, with 2 holes between them for every 28 atoms."]}, "run_times": {"this_property": ["Our DFT code, r²SCAN single point with density of states (28 atoms, 7×7×7 k-mesh, 13×13×13 k-mesh for the density of states, spin-polarised): 2.5 min on 16 vCPUs (AMD EPYC)."]}}